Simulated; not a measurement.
{"formula": "TiO2", "space_group": "P4_2/mnm", "property": "point defect", "of": {"defect": "Mg on Ti's site"}, "method": {"name": "DD-RSH-CAM supercell at one k-point, with the atoms relaxed from where r²SCAN left them after a search in PBEsol, and corrected for its size, with r²SCAN's changes of energy in a larger supercell of 192 atoms", "program": "VASP 6.6.1, with our DFT code for the band gap and the permittivities, and pydefect 0.10.1 for the correction", "known_error": "This sort of defect wasn't checked systematically, but donors' levels deeper than 0.1 eV were 0.4 eV from measured ones on average, and anion vacancies' 0.2 eV; those tests had no larger supercell and no relaxation in the hybrid. This method failed a later check on impurities of many sorts, though it would have passed without the cases in Ge. It missed 6 of 24 measured levels, and we allowed at most a fifth. With each missed one put at a band edge, it was off by 19% of the gap on average, and a guess of mid-gap by 28%. That leaves out 82 more, which it hadn't settled or hadn't been run for. Of the 17 in hosts other than Ge it missed 3, and was off by 14%, against that guess's 25%."}, "notes": ["Charges from 0 to −2 were calculated, in a supercell of 78 atoms whose images lie 9.7 Å apart. There, at one mean-value k-point, away from Γ, VASP relaxed 14 defect structures with PBEsol, and then, with r²SCAN, the best at each charge that the defect held. A relaxation stops, often at its first step in the second functional, once it is predicted to gain under 4 meV more in the first or 8 meV in the second, and that gain is counted. One that runs out of steps may have up to 50 meV left. The size correction (after Kumagai and Oba) uses a static permittivity of over 200.", "This Mg has no valence electron left to give once the defect's charge is −2, so at 0 the further holes are on the host's atoms. Only the nearest neighbours are listed, so longer bonds may be left out.", "The remaining notes are on the crystal's structure and ground state.", "A real form can lie above another if it is made at high pressure or temperature. DFT can also misrank two forms, as r²SCAN puts rutile above anatase, and hcp Co above bcc.", "The gap in r²SCAN is typically 20 to 30% too narrow, by our tests."], "values": {"host_band_gap_eV": 4.07, "stable_charges": [0, -2], "further_charges_may_be_stable": true, "transition_levels": [{"charges": "0/-2", "above_valence_band_eV": 0.79, "below_conduction_band_eV": 3.28}]}, "structure": {"cell": {"a": 4.597, "c": 2.954}, "sites": [["Ti", "2a", 0, 0, 0], ["O", "4f", 0.3046, 0.3046, 0]], "relaxed_in": "r²SCAN", "starting_structure": "a measured one from the Crystallography Open Database"}, "ground_state": {"method": "r²SCAN", "program": "our DFT code", "energy_above_hull_meV_per_atom": 14, "magnetic_order": "none"}, "notes_on_the_results": {"notes": ["VASP then relaxed the perfect cell and two of the defect's structures in DD-RSH-CAM, on the same lattice. The perfect cell's atoms moved by up to 0.01 Å, which gained 0.06 eV, and the defect's structures were given the same moves beforehand. The valence-band top is the perfect cell's highest level, moved by r²SCAN's step from its k-point to the true top. The gap of 4.07 eV is DD-RSH-CAM's by our DFT code on r²SCAN's structure, plus the 0.02 eV by which relaxing widened it at the cell's k-point. DD-RSH-CAM's share of exact exchange falls from 100% at short range to 14% at long range, which is the inverse of the crystal's electronic permittivity, and is half way between at 0.3 Å. Where a band edge is made of d levels whose shell isn't full, DD-RSH-CAM's gap can be far too wide: by 1 to 3 eV in the monoxides from MnO to NiO (Liu et al., 2020, J. Phys.: Condens. Matter 32, 015502). In our tests it is 0.7 eV too wide in TiO₂, whose shell is empty, and in LiCoO₂, whose cobalt has no moment, it is 6.5 eV where HSE06 gives 4.2.", "With r²SCAN, VASP also relaxed the states that are stable or nearly so in a larger supercell, of 192 atoms whose images lie 13.0 Å apart, and corrected them likewise. That changed their energies by 0.00 eV at 0 and +0.09 eV at −2. DD-RSH-CAM wasn't run in that cell, and its energies at those charges are given the same changes.", "As the Fermi level rises through the gap, the defect's charge goes from 0 to −2. (0/−2) lies 0.79 eV above the valence-band top and 3.28 eV below the conduction-band bottom. It takes more than one electron at once (negative U), and there the charge −1 lies 0.78 eV higher by a hydrogen-like estimate. No positive state was found to be stable in the gap.", "Counting from the valence-band top, the study from r²SCAN's energies, in HSE06's gap of 3.4 eV, has (0/−2) at 0.18 eV. That puts (0/−2) 3.20 eV below HSE06's conduction-band bottom.", "At a charge of −2, it has 6 O at 2.06 Å, where Ti had 6 O at 1.94 to 1.99 Å. At a charge of 0, it has 6 O at 1.93 to 2.10 Å, where Ti had 6 O at 1.94 to 1.99 Å, and one O atom has moved 1.0 Å off its site, and two O have formed a bond of 1.45 Å.", "The defect's own relaxation in DD-RSH-CAM gained 0.10 eV at 0 and 0.03 eV at −2.", "No run was made at a positive charge, since the search stops where PBEsol shows no level of the defect's own for more holes, so such a state isn't ruled out.", "The functionals r²SCAN, HSE06 and DD-RSH-CAM agree that this defect can turn negative (an acceptor level), and that it is stable at a charge of 0 and −2. A level counts here however deep it is, and needn't dope the crystal. Further charges may be stable in each. The one level that can be compared is (0/−2): r²SCAN, HSE06 and DD-RSH-CAM put it 5%, 13% and 19% of the way up their gaps, and differ by 14% of the gap. These results aren't independent: each hybrid starts from r²SCAN's structures and spins and tries no other charge, and r²SCAN takes HSE06's band edges.", "Across a series of dopants on Ti's site in this crystal, r²SCAN, HSE06 and DD-RSH-CAM mostly agree on the trend of the levels that all three give as values. Among 10 dopants, 41 pairs of those levels have the same charges and lie at least 5% of the gap apart in some functional, and all three put 37 of these pairs in the same order. That leaves out any level that one of them doesn't settle, on which they may agree less. On whether a dopant can turn positive, negative, both or neither anywhere in the gap, they agree for 12 of the 13 whose stable charges all three give.", "The remaining notes are on the crystal's structure and ground state.", "The crystal lies 14 meV per atom above another structure of this formula, a measured one (COD 7206075) in space group I4_1/amd."]}, "run_times": {"this_property": ["Our DFT code, r²SCAN DFPT permittivity and Born charges with their ground state (6 atoms, 216 k-points, further k-points of its own for the field's response): 11 s on 4 vCPUs (AMD EPYC).", "Our DFT code, RPA@r²SCAN dielectric matrix at one q-point with its ground state (6 atoms, 8 k-points, 560 empty bands, 150 eV screening cutoff): 6 s on 4 vCPUs (AMD EPYC).", "Our DFT code, DD-RSH-CAM single point (6 atoms, 200 k-points): 11 s on 16 vCPUs (AMD EPYC).", "Our DFT code, DD-RSH-CAM's screened stand-in single point with band energies (6 atoms, 200 k-points, bands at 3 k-points): 23 s on 16 vCPUs (AMD EPYC).", "Our DFT code, r²SCAN single point (6 atoms, 144 k-points): 5 s on 4 vCPUs (AMD EPYC).", "Our DFT code, HSE06 single point with band energies (6 atoms, 200 k-points, bands at 3 k-points): 17 s on 16 vCPUs (AMD EPYC).", "Our DFT code, r²SCAN single point with band energies (6 atoms, 490 k-points, bands at 4 k-points): 9 s on 4 vCPUs (Intel Xeon).", "Our DFT code, r²SCAN DFPT Γ-point phonons, permittivity and Born charges with their ground state (6 atoms, 216 k-points, further k-points of its own for the field's response): 23 s on 4 vCPUs (AMD EPYC).", "Our DFT code, r²SCAN DFPT Γ-point phonons with their ground state (6 atoms, 882 k-points): 14 s on 16 vCPUs (AMD EPYC).", "pydefect, finite-size charge corrections, 15 runs: 1 to 3 s each on 4 vCPUs (AMD EPYC), summing to 31 s.", "Its runs, timed or not, include those on the perfect crystal, and the semilocal search for the defect's structures."]}}